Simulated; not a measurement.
{"title": "AsH₃ forming from AsH₂ and a neighbouring AsH, on bare In₀.₅Ga₀.₅As(110) (after 3 HBr)", "sort": "an anion's removal by a neighbour's proton", "process": "chemical etching, by neutral molecules or atoms in a vacuum, with no ions, light or solvent", "equation": "*AsH₂ + *AsH → *As + AsH₃(g)", "notation": "A star marks an atom that is bound to the rest of the solid, a dot a dangling bond, and (g) one molecule or atom in the gas.", "surface": "bare In₀.₅Ga₀.₅As(110). The surface had already been through *Ga + *As + HBr(g) → *Ga–Br + *As–H. Then came *Ga + *AsH + HBr(g) → *Ga–Br + *AsH–H. Then came *Ga + *As + HBr(g) → *Ga–Br + *As–H. Each earlier step gave the lowest such product that a search found, whatever its barrier.", "series": [{"series": "An anion takes a neighbour's proton and leaves (the earlier steps: 3 × HBr)", "what_changes": "the surface and its site", "here": "bare In₀.₅Ga₀.₅As(110); AsH₂"}], "method": {"slab": "The slab was cut from the bulk crystal, with 5 atomic layers and a bare, relaxed back. The lowest 2 are held. For this record DFT relaxed all but the 24 held atoms of the slab's 66 (Ga₁₅In₁₅As₃₀H₃Br₃), in a periodic cell of 10.16 by 14.35 Å at 90° (1.46 nm²) that is 22.5 Å high. The cell's sides and the held atoms' places were set beforehand, with our DFT code, another plane-wave PAW code.", "dft": "Plane-wave PAW DFT in VASP 6.6.1, with a cutoff of 500 eV, a 2×2 mesh of k-points shifted from Γ by 0.5 and 0.5 of a step, Gaussian smearing of 0.01 eV and a dipole correction. Each gas is one molecule in a box, at the same cutoff. The PAW datasets are VASP's As_GW, As_d, Br_GW, Ga_d, H_GW and In_d, whose projectors are applied in real space on slabs. Of an element's two, the one with the d shell as valence is for its atoms in the bonds that the search named, those that leave, those bound to N, O or F before the step, and a gas's. Structures were converged on r²SCAN+rVV10's own forces, to 0.045 eV/Å unless a doubt says otherwise, by our optimiser, in which a learned potential only chooses the next point. Each energy is then a single point from a fresh start, with its total moment held at a whole number. Where a closed shell on a slab had orbitals that polarise easily, or a narrow gap, a start with opposed moments was tried too, and a triplet if that won, if the gap was narrow or, in r²SCAN+rVV10, if one atom had filled and empty levels close together. A molecule with a small gap was tried at other total moments. Other methods began from r²SCAN+rVV10's moments, and on a slab kept an open shell's total. The lowest state is given, and that search can miss a lower one. The values in HSE06-D3(BJ), rev-vdW-DF2 and RPBE are such single points on r²SCAN+rVV10's structures, and not those methods' own minima or saddles. RPBE has no dispersion term, so can put a state that dispersion binds, as it does a large adsorbed molecule, far too high. Short launches in RPBE start each run, seed its spins, and print the charges of r²SCAN+rVV10's orbitals, which they then hold still. Their energies and forces, of which VASP can warn, aren't used. HSE06's exact exchange is on VASP's coarser grid (PRECFOCK = Fast), which by an estimate puts about 1% of such cases off by 0.02 to 0.05 eV, or over 10% of a small value.", "search": "Paths were searched with the potential PET-MAD (PET-MAD-S 1.6, learned from r²SCAN without spin), with D3(BJ) added. From 1 choice of reacting atoms it relaxed 96 poses with the bonds half made, tried to climb from 2 of them to saddles, and drove the bonds from 10 other starts, and found 9 paths, repeats included. 3 of the lowest paths were then tried in DFT. Each saddle has a negative curvature in DFT, and was followed down on both sides. A lower path, or another reaction altogether, may exist. Beside those counts, a second search from 21 new starts, with another learned potential, offered DFT two further paths. The lowest product was also sought by a second search, from new starts. ", "zero_point_terms": "They are harmonic, from the vibrations of 15 atoms at and around the reacting bonds, with all the others held. DFT's are from central differences of 0.03 Å, which soften the turning of an X–H, so that a free H₂'s or HF's reads up to about 200i cm⁻¹. "}, "known_errors": ["This sort of step hasn't been checked against measurements. Where 17 saddles from the same search were set against experiments, mostly for small molecules on silicon and metals, r²SCAN+rVV10's energy from the gas was off by 0.38 eV on average (70% of their mean size), and too low in 16. These checks, and any counts of repeated searches, are from calculations in our DFT code, another code. The quickest 26 of 28 steps that were searched afresh in both codes had the same sort of outcome, though in one a search found only a part of the path. Their r²SCAN+rVV10 barriers and other energies differed by a mean 0.018 eV (under 2%), and by at most 0.05 eV but for two reaction energies (0.13 and 0.28 eV), whose searches probably found different products. The other 2 weren't compared.", "In a random 44 steps with a whole barrier, a harder search from another seed moved that by a mean 0.04 eV (3%), and lowered no highest saddle by over 0.05 eV, but in two it found only a barrier 0.3 or 0.5 eV (5 or 48%) higher. Of eight with a partial or stray path, it lowered one by 1.05 eV (75% of those barriers' mean). Of 11 with no barrier, it gave a saddle in one. ", "Energies are electronic ones, extrapolated to no smearing, with no zero-point, thermal or entropy terms and no spin–orbit coupling. They hold for this slab and coverage, and the slab's size wasn't varied for this case.", "A surface that earlier steps prepared may not be in its lowest form. "], "doubts": ["The alloy is modelled as ordered, with alternate cube planes of In and Ga, so that the two alternate along the face's chains."], "reacting_bonds": {"mechanism_searched": "A proton moves from AsH to AsH₂, which leaves as AsH₃.", "site_and_mechanism": "directly", "bonds_to_form": ["As49–H66"], "bonds_to_break": ["As60–H66"], "bonds_free_to_break_or_stay": ["As49–Ga44", "As49–In52"]}, "outcome": "One saddle was found on the path. The step's largest rise is from the surface before the step to the products apart. On the way other bonds change, and later change back (in the saddle, Br61–H66 formed). A proton is held on the way by the surface's own Br, so the surface helps this path as a base or a relay would. The proton goes by way of a Br on a neighbouring In, which delivers it at the saddle. ", "values": [{"quantity": "barrier", "definition": "The energy of the saddle less that of the surface before the step.", "eV": {"r²SCAN+rVV10": 1.34, "HSE06-D3(BJ)": 1.43, "rev-vdW-DF2": 1.18, "RPBE": 1.13}, "agreement": "The slab's 3 methods with dispersion span 0.25 eV, or 19% of r²SCAN+rVV10's value.", "zero_point_term_to_add_eV": {"r²SCAN+rVV10": -0.07}}, {"quantity": "reverse barrier", "definition": "The energy of the saddle less that of the path's end.", "eV": {"r²SCAN+rVV10": 0.33, "HSE06-D3(BJ)": 0.36, "rev-vdW-DF2": 0.31, "RPBE": 0.3}, "agreement": "The slab's 3 methods with dispersion span 0.05 eV, or 15% of r²SCAN+rVV10's value.", "zero_point_term_to_add_eV": {"r²SCAN+rVV10": -0.08}}, {"quantity": "largest rise", "definition": "Each method's own largest rise from one state to a later one, between the reactants and the products, among the states that it calculated. In r²SCAN+rVV10 it's from the surface before the step to the products apart. In r²SCAN+rVV10 its surface after the step lies 1.05 eV above the lowest product found, so a better way to the gas may need up to that much less.", "eV": {"r²SCAN+rVV10": 1.87, "HSE06-D3(BJ)": 2.2, "rev-vdW-DF2": 1.51, "RPBE": 1.13}, "agreement": "The slab's 3 methods with dispersion span 0.69 eV, or 37% of r²SCAN+rVV10's value.", "zero_point_term_to_add_eV": {"r²SCAN+rVV10": -0.05}}, {"quantity": "reaction energy", "definition": "The energy of the products apart less that of the surface before the step. It's negative where the step releases energy. The surface after was relaxed from this path's end, and may not be in its lowest form.", "eV": {"r²SCAN+rVV10": 1.87, "HSE06-D3(BJ)": 2.2, "rev-vdW-DF2": 1.51, "RPBE": 0.57}, "agreement": "The slab's 3 methods with dispersion agree on the sign, and span 0.69 eV, or 37% of r²SCAN+rVV10's value. RPBE, without dispersion, has the same sign as r²SCAN+rVV10.", "zero_point_term_to_add_eV": {"r²SCAN+rVV10": -0.05}}, {"quantity": "reaction energy to the lowest product found", "definition": "The same equation's energy, to the lowest product of a separate search over sites and conformers, which a learned potential proposed and DFT relaxed. No path to that product is given. This case's series take this value. Its route or site: directly. In it Ga44 is bonded to As38, As47, As35 and Br61; In52 is bonded to Br63, As60, As37 and Br61; As60 is bonded to Ga57, In52 and In41. The lowest product also has Ga44–Br61 and In52–Br61 formed, and In53–Br61 parted, which its energy includes.", "eV": {"HSE06-D3(BJ)": 1.06, "rev-vdW-DF2": 0.55, "RPBE": -0.07}}, {"quantity": "reaction energy before anything leaves", "definition": "The energy of the path's end less that of the surface before the step.", "eV": {"r²SCAN+rVV10": 1.01, "HSE06-D3(BJ)": 1.07, "rev-vdW-DF2": 0.87, "RPBE": 0.83}, "agreement": "The slab's 3 methods with dispersion agree on the sign, and span 0.20 eV, or 20% of r²SCAN+rVV10's value. RPBE, without dispersion, has the same sign as r²SCAN+rVV10.", "zero_point_term_to_add_eV": {"r²SCAN+rVV10": 0.0}}, {"quantity": "desorption energy of what leaves", "definition": "The energy of the products apart less that of the path's end. It includes the surface's relaxation afterwards, and no barrier to it was searched for. In r²SCAN+rVV10 its surface after the step lies 1.05 eV above the lowest product found, so a better way to the gas may need up to that much less.", "eV": {"r²SCAN+rVV10": 0.86, "HSE06-D3(BJ)": 1.13, "rev-vdW-DF2": 0.64, "RPBE": -0.27}, "agreement": "The slab's 3 methods with dispersion agree on the sign, and span 0.49 eV, or 57% of r²SCAN+rVV10's value. RPBE, without dispersion, has the opposite sign to r²SCAN+rVV10.", "zero_point_term_to_add_eV": {"r²SCAN+rVV10": -0.05}}], "rate_constants": {"about": "log₁₀ of rates in s⁻¹ over one saddle at one site, by harmonic transition-state theory. Each takes its method's energies, and r²SCAN+rVV10's quantum vibrations of the atoms that the zero-point terms cover, with those under 50 cm⁻¹ raised to that. The spread is that of the methods with dispersion. It isn't the whole error, since tunnelling, other paths, anharmonic motion and the other atoms' entropy are left out. None is given where a barrier is too low for the theory, or from a molecule that the method binds by under 3kT. They haven't been checked against measurements, and aren't rates of growth or etching.", "tables": [{"of": "From the surface before the step over the saddle. The products lie above this saddle, so the whole step can be far slower.", "rates": [{"celsius": 25, "log10_per_second": {"r²SCAN+rVV10": -8.6, "HSE06-D3(BJ)": -10.0, "rev-vdW-DF2": -5.7, "RPBE": -5.0}, "spread_in_decades": 4.3}, {"celsius": 250, "log10_per_second": {"r²SCAN+rVV10": 0.8, "HSE06-D3(BJ)": 0.0, "rev-vdW-DF2": 2.4, "RPBE": 2.9}, "spread_in_decades": 2.4}, {"celsius": 600, "log10_per_second": {"r²SCAN+rVV10": 5.8, "HSE06-D3(BJ)": 5.3, "rev-vdW-DF2": 6.8, "RPBE": 7.1}, "spread_in_decades": 1.5}]}, {"of": "Backwards from the path's end over the saddle.", "rates": [{"celsius": 25, "log10_per_second": {"r²SCAN+rVV10": 8.0, "HSE06-D3(BJ)": 7.5, "rev-vdW-DF2": 8.4, "RPBE": null}, "spread_in_decades": 0.9}, {"celsius": 250, "log10_per_second": {"r²SCAN+rVV10": 9.9, "HSE06-D3(BJ)": 9.6, "rev-vdW-DF2": 10.1, "RPBE": null}, "spread_in_decades": 0.5}, {"celsius": 600, "log10_per_second": {"r²SCAN+rVV10": 10.9, "HSE06-D3(BJ)": 10.8, "rev-vdW-DF2": 11.1, "RPBE": null}, "spread_in_decades": 0.3}]}]}, "states": {"about": "All of these are r²SCAN+rVV10's, unless a key names another method. An atom's number is its place in the cell, and a bonded neighbour is any atom within about 1.3 times the sum of the covalent radii, which at a saddle can be a mere contact. Energies count from the surface before the step, with any arriving gas far away. An imaginary wavenumber is from DFT's curvature along a direction that the optimiser's model gave, so its size is roughly a lower limit. Stiff vibrations are the harmonic ones above 1300 cm⁻¹, of the atoms around the reacting bonds alone. A slab's gap and edges are those of the whole thin slab at its k-points, surface states and underside included, so they aren't the material's own. Those points omit Γ, so they can overstate even the slab's gap, and serve only to compare states. Where a molecule has no bound empty level, its LUMO is a state of its box. The dipole is the whole cell's, and is positive where its positive end is on top. Bader's charges are from VASP's smooth valence density, in basins that critic2 found, and in tests lay up to 0.23 e from those of our DFT code (about 6% of Si's, and 10% of H's). ", "in_order": [{"state": "the surface before the step", "is": "a minimum", "energy_eV": 0.0, "lengths_Å": {"As49–H66": 4.57, "As60–H66": 1.51, "As49–Ga44": 2.51, "As49–In52": 2.67}, "stiff_vibrations_per_cm": [2030, 2212, 2247], "bonded_neighbours_Å": {"Ga44": "As38 2.42, As47 2.44, As35 2.48, As49 2.51", "As49": "H62 1.50, H64 1.53, Ga44 2.51, In52 2.67", "In52": "Br63 2.48, As37 2.63, As60 2.63, As49 2.67", "As60": "H66 1.51, Ga57 2.44, In52 2.63, In41 2.66", "H66": "As60 1.51"}, "bader_charges_e": {"Ga44": 0.74, "As49": 0.21, "In52": 1.03, "As60": -0.33, "H66": -0.15}, "gap_eV": {"r²SCAN+rVV10": 1.66, "HSE06-D3(BJ)": 2.04}, "band_edges_from_the_vacuum_eV": {"r²SCAN+rVV10": {"highest_filled": -6.05, "lowest_empty": -4.38}, "HSE06-D3(BJ)": {"highest_filled": -6.23, "lowest_empty": -4.19}}, "dipole_e_Å": -0.54}, {"state": "the path's start", "is": "a minimum", "energy_eV": 0.0, "lengths_Å": {"As49–H66": 4.56, "As60–H66": 1.51, "As49–Ga44": 2.5, "As49–In52": 2.67}}, {"state": "the saddle", "is": "a saddle", "energy_eV": 1.34, "lengths_Å": {"As49–H66": 2.0, "As60–H66": 3.51, "As49–Ga44": 2.48, "As49–In52": 3.33}, "angles_deg": {"As60–H66–As49": 97, "Ga44–As49–H66": 109, "In52–As49–H66": 86}, "stiff_vibrations_per_cm": [2127, 2182], "bonded_neighbours_Å": {"Ga44": "As38 2.44, As47 2.45, As35 2.46, As49 2.48", "As49": "H62 1.51, H64 1.52, Ga44 2.48", "In52": "Br63 2.49, As60 2.55, As37 2.60", "As60": "Ga57 2.43, In52 2.55, In41 2.65", "H66": "Br61 1.56"}, "bader_charges_e": {"Ga44": 0.73, "As49": 0.19, "In52": 0.91, "As60": -0.56, "H66": 0.19}, "gap_eV": {"r²SCAN+rVV10": 1.68, "HSE06-D3(BJ)": 2.04}, "dipole_e_Å": -0.37, "other_bonds_since_the_reactants": "Br61–H66 formed"}, {"state": "the path's end", "is": "a minimum", "energy_eV": 1.01, "lengths_Å": {"As49–H66": 1.51, "As60–H66": 3.21, "As49–Ga44": 2.61, "As49–In52": 3.64}, "stiff_vibrations_per_cm": [2112, 2186, 2263], "bonded_neighbours_Å": {"Ga44": "As38 2.41, As47 2.45, As35 2.47, As49 2.61", "As49": "H62 1.50, H66 1.51, H64 1.52, Ga44 2.61", "In52": "Br63 2.49, As60 2.55, As37 2.59", "As60": "Ga57 2.43, In52 2.55, In41 2.66", "H66": "As49 1.51"}, "bader_charges_e": {"Ga44": 0.73, "As49": 0.71, "In52": 0.9, "As60": -0.52, "H66": -0.19}, "gap_eV": {"r²SCAN+rVV10": 1.66, "HSE06-D3(BJ)": 2.02}, "dipole_e_Å": -0.58}, {"state": "the surface after the step", "is": "a minimum", "bonded_neighbours_Å": {"Ga44": "As38 2.39, As47 2.41, As35 2.42", "In52": "Br63 2.48, As60 2.55, As37 2.60", "As60": "Ga57 2.44, In52 2.55, In41 2.64"}, "bader_charges_e": {"Ga44": 0.69, "In52": 0.91, "As60": -0.5}, "gap_eV": {"r²SCAN+rVV10": 1.61, "HSE06-D3(BJ)": 1.99}, "band_edges_from_the_vacuum_eV": {"r²SCAN+rVV10": {"highest_filled": -6.22, "lowest_empty": -4.6}, "HSE06-D3(BJ)": {"highest_filled": -6.41, "lowest_empty": -4.42}}, "dipole_e_Å": -0.71}, {"state": "the leaving gas", "is": "a molecule of AsH₃", "lengths_Å": {"As49–H66": 1.52}, "stiff_vibrations_per_cm": [2181, 2198, 2200], "bonded_neighbours_Å": {"As49": "H62 1.52, H64 1.52, H66 1.52", "H66": "As49 1.52"}, "bader_charges_e": {"As49": 0.73, "H66": -0.24}, "homo_lumo_gap_eV": {"r²SCAN+rVV10": 6.76, "HSE06-D3(BJ)": 6.84}}]}, "structures": {"about": "Positions in Å of the reacting groups and the atoms that hold them, with the vacuum along +z. The minima and saddles are r²SCAN+rVV10's. The slab is periodic in its plane, so two bonded atoms may be printed a cell apart.", "the path's start": "As35 -0.69 2.27 10.54; As37 -0.84 -1.22 12.56; As38 2.66 3.63 12.47; In41 3.37 1.12 12.52; Ga44 0.25 3.60 12.41; As47 -0.76 5.81 12.67; As49 -0.48 2.35 14.46; In52 0.06 -0.25 14.83; Ga57 3.91 -2.47 14.12; As60 2.67 -0.41 14.57; Br61 2.32 3.23 16.25; H62 -0.74 3.21 15.66; Br63 -0.79 -1.32 16.90; H64 -1.94 2.18 14.03; H66 3.36 0.24 15.74", "the saddle": "As35 -0.71 2.25 10.52; As37 -0.83 -1.22 12.53; As38 2.60 3.52 12.46; In41 3.36 0.99 12.67; Ga44 0.15 3.53 12.44; As47 -0.76 5.79 12.64; As49 -0.33 2.51 14.65; In52 0.46 -0.72 14.73; Ga57 3.85 -2.26 14.15; As60 2.94 -0.18 15.01; Br61 2.46 3.41 16.60; H62 -1.30 3.48 15.29; Br63 -0.82 -1.36 16.77; H64 -1.37 1.43 14.40; H66 1.24 2.78 15.86", "the path's end": "As35 -0.71 2.26 10.55; As37 -0.87 -1.22 12.50; As38 2.69 3.56 12.51; In41 3.30 0.98 12.68; Ga44 0.29 3.65 12.34; As47 -0.76 5.83 12.68; As49 -0.52 2.60 14.58; In52 0.46 -0.91 14.70; Ga57 3.84 -2.28 14.15; As60 2.89 -0.22 15.02; Br61 2.15 3.62 16.40; H62 -1.03 3.45 15.70; Br63 -0.90 -1.30 16.75; H64 -1.77 1.77 14.33; H66 0.25 1.57 15.38"}, "run_times": ["search for the lowest product with the learned potential PET-MAD and D3(BJ), 4 runs (62 to 66 atoms): 121 to 229 s each on 16 vCPUs (AMD EPYC, Intel Xeon).", "r²SCAN+rVV10 relaxation in VASP, with the learned potential PET-MAD choosing the steps, 17 runs (60 to 66 atoms): 481 to 1,401 s each on 32 vCPUs (AMD EPYC, Intel Xeon).", "r²SCAN+rVV10 single point in VASP, after a rough start in RPBE, 24 runs (60 to 66 atoms): 407 to 4,673 s each on 32 vCPUs (AMD EPYC, Intel Xeon).", "r²SCAN+rVV10 relaxation of a molecule in VASP, with the learned potential PET-MAD choosing the steps, 4 runs (2 to 4 atoms): 61 to 141 s each on 8 vCPUs (AMD EPYC, Intel Xeon).", "r²SCAN+rVV10 single point of a molecule in VASP, after a rough start in RPBE, 4 runs (2 to 4 atoms): 95 to 119 s each on 8 vCPUs (AMD EPYC).", "relaxations with the learned potential PET-MAD and D3(BJ), 2 runs (62 to 66 atoms): 26 to 116 s each on 8 vCPUs (AMD EPYC).", "search for the step's paths with the learned potential PET-MAD and D3(BJ) (66 atoms): 751 s on 16 vCPUs (Intel Xeon).", "starts for a second search with the learned potential PET-MAD and D3(BJ) (66 atoms): 293 s on 8 vCPUs (AMD EPYC).", "searches for saddles and their ends with a learned potential, and not DFT (66 atoms): 42 s on one shared H100.", "single points on a second search's paths with the learned potential PET-MAD and D3(BJ) (66 atoms): 69 s on 4 vCPUs (Intel Xeon).", "r²SCAN+rVV10 search for saddles and their ends in VASP, with the learned potential PET-MAD choosing the steps (66 atoms): 7,881 s on 32 vCPUs (AMD EPYC).", "first guesses at the step's saddles with the learned potential PET-MAD and D3(BJ) (66 atoms): 248 s on 16 vCPUs (AMD EPYC).", "relaxations with a learned potential, and not DFT (62 atoms): 10 s on one shared H100.", "checks of the proposed structures with the learned potential PET-MAD and D3(BJ) (66 atoms): 33 s on 8 vCPUs (AMD EPYC).", "rev-vdW-DF2 single point in VASP, after a rough start in RPBE, 8 runs (62 to 66 atoms): 601 to 1,694 s each on 32 vCPUs (AMD EPYC, Intel Xeon).", "RPBE single point in VASP, after a rough start in RPBE, 8 runs (62 to 66 atoms): 475 to 1,879 s each on 32 vCPUs (AMD EPYC, Intel Xeon).", "HSE06-D3(BJ) single point in VASP, after a rough start in RPBE, 8 runs (62 to 66 atoms): 2,273 to 21,647 s each on 32 vCPUs (AMD EPYC, Intel Xeon).", "rev-vdW-DF2 single point of a molecule in VASP, after a rough start in RPBE (4 atoms): 37 s on 8 vCPUs (Intel Xeon).", "RPBE single point of a molecule in VASP, after a rough start in RPBE (4 atoms): 18 s on 8 vCPUs (Intel Xeon).", "HSE06-D3(BJ) single point of a molecule in VASP, after a rough start in RPBE (4 atoms): 23 s on 8 vCPUs (Intel Xeon).", "r²SCAN+rVV10 force constants by finite differences in VASP, 8 runs (62 to 66 atoms): 7,773 to 24,051 s each on 32 vCPUs (AMD EPYC, Intel Xeon).", "r²SCAN+rVV10 force constants by finite differences in VASP (4 atoms): 602 s on 8 vCPUs (Intel Xeon).", "r²SCAN+rVV10 search for a saddle and its ends in VASP, with the learned potential PET-MAD choosing the steps, 2 runs (66 atoms): 2,426 to 8,793 s each on 32 vCPUs (AMD EPYC, Intel Xeon).", "r²SCAN+rVV10 chain of points between two minima in VASP, with the learned potential PET-MAD choosing the steps (66 atoms): 10,268 s on 32 vCPUs (Intel Xeon)."]}